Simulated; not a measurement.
{"material": "amorphous SiO₂/largely crystalline HfO₂ with an oxide layer of 50% La and 50% Na", "family": "dipole layers between amorphous silica and largely crystalline hafnia", "design": {"dopant": "Na", "codopant": "La", "share": 50}, "added_cations_1e14_per_cm2": {"La": 3.63, "Na": 3.63}, "method": "Learned potentials made this structure. NEP89 quenched the two films, and PET-MAD relaxed them, and then, with every mass set to 25 u, melted the middle of the stack at 5000 K, held it at 3200 K for 4.5 ps, cooled it to 1400 K in 9 ps and then to 100 K, and relaxed it. r²SCAN at 500 eV (PAW, Γ point, dipole correction) then relaxed it for up to 12 steps, towards 0.12 eV/Å. Atoms tagged 0 stayed where the potentials put them, and those tagged 2 moved as one body. The undoped stacks' and crystalline oxides' values were calculated beforehand in the DFT code, with the same PAW files. A threshold shift is the vacuum step of a blank, which is the same stack with a layer of HfO₂, less this stack's.", "check_against_measurements": "This method missed its check: for six elements, differences between mean shifts were 0.32 V off, where 0.25 was allowed and predicting no change gives 0.44. That supports a large change's direction, and not its size. The other quantities are unchecked. No measured shift was compared for Na.", "limits": "There is no silicon channel, gate metal or fixed charge, and the layer was put at the interface by hand. The potentials have no explicit long-range electrostatics. PET-MAD's energies favour large dipoles more than r²SCAN's do, so it probably exaggerates differences between layers. The slab's free faces can set its gap. The melt's height is fixed by an assumed volume for each oxide, which the added thickness mostly repeats.", "note": "This is one small glass. Its step scatters from glass to glass by 0.6 to 1.2 V, depending on the layer, so only the mean of many is a prediction. A state's shares are as the DFT code divides it among the atoms, and another division would give other shares.", "zero_of_the_shifts": "The blank only adds HfO₂ to HfO₂, which should shift nothing, yet its vacuum step lies 0.26 ± 0.05 V from that of the stack with no layer, for an unknown cause. So the zero of these shifts is unsure by about that much, and those from the blank were mostly more negative than the measured ones.", "threshold_shift_of_all_cells_V": {"mean": -1.167, "standard_error": 0.083, "cells": 125, "mean_from_the_stack_with_no_layer": -0.897}, "r2SCAN": {"vacuum_step_hafnia_less_silica_eV": -0.477, "slab_gap_eV": 4.13, "highest_filled_state_shares": {"Si": 0.0, "O": 0.95, "Hf": 0.04, "Na": 0.0, "La": 0.0}, "lowest_empty_state_shares": {"Si": 0.03, "O": 0.45, "Hf": 0.05, "Na": 0.05, "La": 0.42}, "threshold_shift_V": -1.031, "largest_force_left_eV_per_angstrom": 0.355, "dopants": {"La": {"effective_coordination_number": 5.81, "oxygen_bond_angstrom": 2.411, "share_of_its_oxygens_on_Si": 0.33, "share_of_its_oxygens_on_Hf": 0.67}, "Na": {"effective_coordination_number": 3.7, "oxygen_bond_angstrom": 2.378, "share_of_its_oxygens_on_Si": 0.73, "share_of_its_oxygens_on_Hf": 0.27}}, "Si_O_Si_bridges": 46, "oxygens_on_one_Si": 5, "O_O_bonds": 0}, "structure_from_the_learned_potentials": {"cell_angstrom": [10.5, 10.5, 29.0], "elements": "Si O O O O O O Si O Si O O Si O Si Si O O O O O O O Si O Si Si Si O Si O O Si O Si O O O Si Si O O O O O O Si Si O O O O O O Si Si O O O O O Si Si O O O O Si O Si O Si O Hf Hf O Hf Hf Hf O O Hf Hf O O Hf Hf O Hf O O O O O O O Hf O Hf Hf O O O Hf O O O O O O Hf O O Hf O O O Hf O O O Hf O O O Hf O Hf O O O O O O O Hf Hf O Hf Hf O O O O Na La La O O La O Na O O O La O O Na Na", "tags": "0001010101010001011001101010100111000001011010011110001100101100101111101222212122212212112121222111122122112211111112222221122111212121122121111111111111111111", "positions_angstrom": [[4.192, 7.309, 6.378], [10.113, 2.678, 7.054], [5.676, 0.878, 5.256], [3.876, 4.432, 12.579], [7.445, 2.252, 6.762], [4.532, 7.205, 12.411], [2.158, 2.069, 6.533], [4.583, 8.686, 11.714], [2.629, 6.923, 6.15], [0.937, 2.646, 13.719], [1.363, 6.406, 8.479], [2.869, 5.883, 10.86], [7.486, 5.762, 8.712], [6.693, 7.176, 8.599], [5.198, 10.013, 6.075], [8.14, 0.386, 9.901], [8.448, 8.192, 6.512], [7.745, 5.107, 10.122], [10.175, 6.646, 13.181], [10.499, 6.681, 6.111], [5.989, 3.708, 5.388], [3.136, 2.761, 10.776], [1.155, 7.809, 10.857], [3.377, 1.341, 7.328], [1.894, 8.01, 13.705], [1.363, 6.176, 6.851], [0.069, 0.655, 11.713], [5.959, 2.256, 6.138], [7.749, 7.252, 11.68], [1.162, 3.162, 7.214], [6.44, 9.789, 7.096], [8.64, 4.74, 12.423], [1.495, 6.31, 10.189], [9.197, 0.054, 11.085], [8.837, 1.728, 7.359], [5.156, 6.067, 6.019], [8.263, 9.516, 8.915], [6.666, 4.734, 7.758], [5.213, 7.354, 9.216], [10.208, 5.257, 12.422], [4.788, 8.552, 5.472], [4.962, 1.912, 12.404], [5.078, 5.989, 10.064], [4.737, 2.256, 7.238], [5.534, 9.727, 12.542], [1.644, 3.34, 8.77], [6.424, 5.077, 6.164], [6.123, 0.757, 12.288], [6.783, 0.714, 10.751], [2.483, 2.275, 13.278], [0.576, 4.165, 13.306], [8.926, 6.031, 8.029], [8.643, 1.626, 8.966], [3.774, 10.405, 6.744], [3.644, 2.872, 12.29], [7.501, 5.697, 11.631], [4.245, 7.67, 7.976], [7.83, 5.786, 5.664], [5.126, 8.627, 10.202], [1.404, 4.589, 6.528], [3.104, 9.311, 11.737], [1.716, 8.6, 12.233], [8.938, 6.659, 6.518], [8.978, 0.225, 6.746], [10.328, 1.722, 12.903], [2.813, 1.052, 8.826], [0.279, 5.395, 10.865], [2.089, 2.135, 9.766], [0.89, 1.378, 10.534], [4.472, 5.695, 11.608], [6.07, 5.167, 12.18], [8.029, 9.513, 7.304], [6.192, 7.336, 17.983], [9.634, 1.596, 23.317], [4.387, 9.43, 22.216], [0.888, 7.991, 23.741], [6.135, 1.595, 23.318], [0.877, 3.254, 18.512], [9.634, 6.846, 23.316], [4.496, 9.696, 19.986], [2.636, 8.313, 21.924], [7.884, 9.433, 22.22], [2.636, 6.842, 23.313], [4.4, 4.457, 20.002], [0.882, 5.55, 23.683], [0.886, 4.179, 22.215], [9.634, 5.846, 19.55], [7.88, 5.552, 23.69], [2.603, 0.688, 19.688], [0.84, 9.719, 20.031], [7.886, 2.745, 23.743], [9.648, 7.339, 17.868], [6.136, 3.065, 21.928], [6.109, 4.431, 17.995], [7.887, 7.994, 23.744], [4.385, 7.991, 23.742], [7.884, 4.182, 22.218], [0.856, 4.481, 20.093], [7.904, 8.437, 18.466], [6.152, 0.604, 19.643], [7.865, 9.689, 20.112], [2.636, 3.063, 21.923], [4.383, 2.742, 23.742], [4.434, 8.528, 18.211], [7.881, 0.303, 23.692], [9.624, 0.343, 21.732], [2.414, 1.946, 17.993], [9.471, 9.862, 18.103], [0.888, 2.741, 23.741], [2.631, 0.338, 21.731], [2.689, 5.898, 19.531], [7.918, 6.97, 19.829], [4.401, 6.981, 19.7], [4.368, 3.133, 18.186], [0.877, 1.8, 19.995], [2.605, 4.464, 18.083], [7.933, 1.75, 19.746], [0.886, 9.429, 22.215], [9.634, 8.317, 21.928], [6.131, 0.342, 21.732], [0.882, 0.3, 23.685], [4.385, 4.18, 22.215], [2.632, 5.588, 21.73], [4.328, 1.761, 19.736], [0.896, 9.364, 16.34], [6.136, 6.843, 23.317], [6.13, 5.592, 21.73], [6.12, 5.791, 19.521], [9.826, 1.956, 18.015], [2.659, 9.867, 18.206], [4.386, 0.3, 23.687], [7.887, 2.311, 16.255], [6.136, 8.316, 21.928], [6.13, 1.95, 18.106], [9.623, 5.592, 21.731], [7.891, 3.136, 18.186], [9.643, 0.646, 19.655], [9.635, 3.067, 21.928], [2.636, 1.593, 23.315], [0.935, 8.542, 18.325], [4.385, 5.549, 23.686], [0.892, 6.968, 19.713], [7.883, 4.454, 19.983], [4.361, 2.168, 16.268], [9.356, 7.893, 10.283], [2.652, 0.499, 16.073], [6.111, 0.78, 15.978], [8.772, 9.158, 15.14], [0.841, 2.142, 15.242], [9.561, 0.641, 15.941], [6.365, 9.869, 18.02], [7.138, 3.393, 13.548], [7.09, 1.019, 13.528], [9.68, 4.478, 18.042], [0.691, 9.862, 12.412], [10.39, 7.605, 15.178], [2.652, 7.37, 17.908], [4.391, 9.392, 16.237], [3.872, 7.674, 14.718], [7.874, 8.94, 13.069]]}, "structure_after_r2SCAN": {"cell_angstrom": [10.5, 10.5, 29.0], "elements": "Si O O O O O O Si O Si O O Si O Si Si O O O O O O O Si O Si Si Si O Si O O Si O Si O O O Si Si O O O O O O Si Si O O O O O O Si Si O O O O O Si Si O O O O Si O Si O Si O Hf Hf O Hf Hf Hf O O Hf Hf O O Hf Hf O Hf O O O O O O O Hf O Hf Hf O O O Hf O O O O O O Hf O O Hf O O O Hf O O O Hf O O O Hf O Hf O O O O O O O Hf Hf O Hf Hf O O O O Na La La O O La O Na O O O La O O Na Na", "tags": "0001010101010001011001101010100111000001011010011110001100101100101111101222212122212212112121222111122122112211111112222221122111212121122121111111111111111111", "positions_angstrom": [[4.192, 7.309, 6.378], [10.113, 2.678, 7.054], [5.676, 0.878, 5.256], [3.825, 4.474, 12.539], [7.445, 2.252, 6.762], [4.534, 7.273, 12.404], [2.158, 2.069, 6.533], [4.58, 8.744, 11.691], [2.629, 6.923, 6.15], [1.01, 2.863, 13.579], [1.363, 6.406, 8.479], [2.811, 5.978, 10.89], [7.486, 5.762, 8.712], [6.693, 7.176, 8.599], [5.198, 10.013, 6.075], [8.161, 0.383, 9.874], [8.448, 8.192, 6.512], [7.695, 5.132, 10.133], [10.028, 6.79, 12.958], [10.499, 6.681, 6.111], [5.989, 3.708, 5.388], [3.272, 2.796, 10.682], [1.154, 7.93, 10.736], [3.377, 1.341, 7.328], [1.913, 7.859, 13.496], [1.363, 6.176, 6.851], [0.097, 0.695, 11.726], [5.959, 2.256, 6.138], [7.586, 7.28, 11.742], [1.162, 3.162, 7.214], [6.44, 9.789, 7.096], [8.611, 4.774, 12.378], [1.468, 6.394, 10.147], [9.235, 0.131, 11.06], [8.837, 1.728, 7.359], [5.156, 6.067, 6.019], [8.263, 9.516, 8.915], [6.666, 4.734, 7.758], [5.213, 7.354, 9.216], [10.144, 5.363, 12.274], [4.788, 8.552, 5.472], [5.03, 1.937, 12.374], [5.023, 6.0, 10.062], [4.737, 2.256, 7.238], [5.546, 9.797, 12.489], [1.644, 3.34, 8.77], [6.424, 5.077, 6.164], [6.196, 0.785, 12.152], [6.752, 0.702, 10.608], [2.505, 2.312, 13.132], [0.642, 4.322, 13.057], [8.926, 6.031, 8.029], [8.643, 1.626, 8.966], [3.774, 10.405, 6.744], [3.729, 2.916, 12.212], [7.423, 5.716, 11.635], [4.245, 7.67, 7.976], [7.83, 5.786, 5.664], [5.102, 8.644, 10.176], [1.404, 4.589, 6.528], [3.112, 9.412, 11.714], [1.735, 8.635, 12.126], [8.938, 6.659, 6.518], [8.978, 0.225, 6.746], [10.41, 1.785, 12.93], [2.813, 1.052, 8.826], [0.193, 5.519, 10.73], [2.143, 2.163, 9.764], [0.98, 1.426, 10.605], [4.425, 5.758, 11.615], [6.009, 5.178, 12.192], [8.029, 9.513, 7.304], [6.381, 7.667, 17.295], [9.904, 1.969, 22.675], [4.656, 9.802, 21.574], [1.157, 8.363, 23.099], [6.405, 1.967, 22.676], [1.121, 3.576, 17.803], [9.904, 7.218, 22.674], [4.721, 10.066, 19.386], [2.906, 8.686, 21.282], [8.154, 9.805, 21.578], [2.906, 7.215, 22.671], [4.65, 4.818, 19.338], [1.152, 5.922, 23.041], [1.155, 4.552, 21.573], [9.901, 6.197, 18.903], [8.15, 5.925, 23.048], [2.854, 1.052, 19.069], [1.135, 10.096, 19.446], [8.156, 3.117, 23.102], [10.02, 7.624, 17.251], [6.405, 3.438, 21.286], [6.376, 4.79, 17.34], [8.156, 8.366, 23.102], [4.654, 8.363, 23.1], [8.154, 4.555, 21.576], [1.137, 4.827, 19.4], [8.153, 8.815, 17.608], [6.415, 0.964, 19.055], [8.121, 10.056, 19.431], [2.905, 3.435, 21.281], [4.653, 3.114, 23.1], [4.69, 8.872, 17.646], [8.15, 0.676, 23.05], [9.893, 0.716, 21.091], [2.697, 2.276, 17.379], [9.837, 10.177, 17.574], [1.158, 3.114, 23.099], [2.901, 0.711, 21.089], [2.944, 6.215, 18.878], [8.186, 7.324, 19.018], [4.645, 7.336, 19.081], [4.613, 3.469, 17.564], [1.123, 2.174, 19.331], [2.861, 4.804, 17.394], [8.171, 2.133, 19.172], [1.156, 9.802, 21.574], [9.904, 8.69, 21.286], [6.4, 0.715, 21.09], [1.152, 0.673, 23.043], [4.655, 4.553, 21.573], [2.902, 5.961, 21.089], [4.581, 2.122, 19.129], [1.049, 9.7, 15.701], [6.405, 7.215, 22.675], [6.399, 5.964, 21.088], [6.39, 6.173, 18.849], [9.995, 2.286, 17.423], [2.889, 10.19, 17.597], [4.656, 0.672, 23.046], [8.103, 2.676, 15.653], [6.406, 8.688, 21.287], [6.383, 2.304, 17.516], [9.893, 5.965, 21.089], [8.131, 3.499, 17.6], [9.878, 1.007, 19.071], [9.905, 3.439, 21.286], [2.905, 1.966, 22.673], [1.209, 8.901, 17.782], [4.655, 5.921, 23.044], [1.181, 7.341, 19.128], [8.148, 4.827, 19.345], [4.6, 2.503, 15.653], [9.32, 8.069, 10.65], [2.863, 0.79, 15.482], [6.271, 1.004, 15.504], [8.471, 9.226, 15.47], [0.968, 2.572, 15.136], [9.661, 0.934, 15.49], [6.525, 10.197, 17.46], [7.183, 3.559, 13.674], [7.291, 1.048, 13.272], [9.92, 4.824, 17.382], [0.687, 9.88, 12.443], [10.442, 7.822, 14.897], [2.908, 7.683, 17.237], [4.594, 9.679, 15.649], [3.68, 7.585, 14.823], [7.198, 8.528, 13.575]]}, "run_times": ["melt and quench of 2 cells with the learned potential PET-MAD, 64 runs (160 atoms): 2,275 to 6,032 s each on 4 vCPUs (AMD EPYC, Intel Xeon).", "r²SCAN relaxation, 125 runs (160 atoms): 146 to 963 s each on 16 vCPUs (AMD EPYC, Intel Xeon).", "HSE06 single point, 4 runs (160 atoms): 442 to 851 s each on 16 vCPUs (AMD EPYC, Intel Xeon)."]}